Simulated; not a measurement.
{"formula": "Sc6SnSb2Se3", "space_group": "C2/m", "property": "electric field gradients and quadrupole couplings", "method": {"name": "r²SCAN", "program": "dft", "known_error": "In our tests on 74 crystals, 83 quadrupole couplings of various elements lay typically 10% from the measured ones, and within 25% four times in five, though small ones can be far off."}, "notes": ["The gradients are for atoms at rest. Vzz is the tensor's principal value of largest size. A coupling is the size of eQVzz/h, for the isotope's tabulated quadrupole moment Q (Stone, IAEA, INDC(NDS)-0833, 2021). A site's number counts its element's sites in the structure's order.", "Spin–orbit coupling is left out, which can move the gradients at and beside Sn and Sb. In our tests it moved some heavy elements' by next to nothing, and Bi's in Bi₂Se₃ by over half."], "caution": "Some of these results are doubtful; see the notes after them.", "structure": {"cell": {"a": 17.564, "b": 3.999, "c": 8.074, "beta": 104}, "sites": [["Sc", "4i", 0.1647, 0, 0.5883], ["Sc", "4i", 0.1675, 0, 0.075], ["Sc", "4i", 0.4965, 0, 0.2531], ["Sn", "2a", 0, 0, 0], ["Sb", "4i", 0.3338, 0, 0.6677], ["Se", "2c", 0, 0, 0.5], ["Se", "4i", 0.3323, 0, 0.1676]], "relaxed_in": "r²SCAN", "starting_structure": "a calculated one from the Alexandria database"}, "values": {"sites": {"Sc1": {"Vzz_1e21_V_per_m2": 0.13, "asymmetry": 0.12, "isotope": "45Sc", "quadrupole_coupling_size_MHz": 0.712, "highest_NQR_line_MHz": 0.152}, "Sc2": {"Vzz_1e21_V_per_m2": -0.7, "asymmetry": 0.21, "isotope": "45Sc", "quadrupole_coupling_size_MHz": 3.7, "highest_NQR_line_MHz": 0.789}, "Sc3": {"Vzz_1e21_V_per_m2": 0.68, "asymmetry": 0.32, "isotope": "45Sc", "quadrupole_coupling_size_MHz": 3.61, "highest_NQR_line_MHz": 0.764}, "Sn": {"Vzz_1e21_V_per_m2": -3.58, "asymmetry": 0.22}, "Sb": {"Vzz_1e21_V_per_m2": -0.54, "asymmetry": 0.66, "Vzz_axis": "at 52° to its shortest bond (to Sc)", "isotope": "121Sb", "quadrupole_coupling_size_MHz": 7.14, "highest_NQR_line_MHz": 2.0}, "Se1": {"Vzz_1e21_V_per_m2": -2.72, "asymmetry": 0.0}, "Se2": {"Vzz_1e21_V_per_m2": -2.42, "asymmetry": 0.02}}}, "ground_state": {"method": "r²SCAN", "program": "dft", "energy_above_hull_meV_per_atom": 46, "magnetic_order": "none"}, "notes_on_the_results": {"notes": ["At Sb, a coarser mesh of k-points changes the gradient by 13%.", "By Löwdin's projections, Sb's p orbital along the axis of Vzz holds 1.39 electrons, and the two across it 1.35 each on average. These counts move charge from anions to cations, so they compare only between sites with like neighbours, and to about 0.03 electron. In our tests an imbalance of under 0.2 electron followed the gradient poorly.", "At Sc1, Sc2, Sc3, Sn, Se1 and Se2, a coarser mesh of k-points may change the gradient by up to a quarter, or by 0.04 × 10²¹ V/m² where it is small."]}, "run_times": {"this_property": ["r²SCAN single point with electric field gradients, 2 runs (12 atoms): 23 s (405 k-points) and 28 s (756 k-points) on 16 vCPUs.", "r²SCAN single point (12 atoms, 405 k-points): 28 s on 16 vCPUs (AMD EPYC).", "Together these used 21 vCPU-minutes."]}}